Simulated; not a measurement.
{"formula": "Mg2CdTe3", "space_group": "Cc", "property": "point defect", "of": {"defect": "Cd vacancy"}, "method": {"name": "HSE06 supercell at one k-point, with the atoms held where r²SCAN+rVV10 left them after a search in PBEsol, and corrected for its size", "program": "VASP 6.6.1, with our DFT code for the band gap and the permittivities, and pydefect 0.10.1 for the correction", "known_error": "This sort of defect wasn't checked systematically, but donors' levels deeper than 0.1 eV were 0.3 eV from measured ones on average, and anion vacancies' 0.5 eV; it binds localised holes less deeply than our study in r²SCAN, by up to 2 eV in the widest gaps."}, "notes": ["Charges from +4 to −2 were calculated, in a supercell of 48 atoms whose images lie 12.1 Å apart. There, at one mean-value k-point, away from Γ, VASP relaxed 53 defect structures with PBEsol, and then, with r²SCAN+rVV10, the best at each charge that the defect held. A relaxation stops, often at its first step in the second functional, once it is predicted to gain under 4 meV more in the first or 8 meV in the second, and that gain is counted. One that runs out of steps may have up to 50 meV left. The size correction (after Kumagai and Oba) uses a static permittivity of 8.1 to 8.2 by axis.", "At a charge of 0 or above, the vacancy's holes can bond the anions around it in many ways. So further starting structures brought those anions together, or moved one towards the empty site. The most promising new structures, if any, were also relaxed in r²SCAN+rVV10, and count where it finds them clearly lower. A still lower one isn't ruled out.", "The remaining notes are on the crystal's structure and ground state.", "The gap in r²SCAN+rVV10 is typically 20 to 30% too narrow, by our tests.", "With spin–orbit coupling a gap in r²SCAN+rVV10 is usually too narrow, so it needn't be nearer the real one than the gap without."], "caution": "Some of these results are doubtful; see the notes after them.", "values": {"host_band_gap_eV": 2.71, "stable_charges": [2, 0, -1, -2], "further_charges_may_be_stable": true, "transition_levels": [{"charges": "+2/0", "above_valence_band_eV": 0.65, "below_conduction_band_eV": 2.06}, {"charges": "0/-1", "above_valence_band_eV": 0.83, "below_conduction_band_eV": 1.88}, {"charges": "-1/-2", "above_valence_band_eV": 1.01, "below_conduction_band_eV": 1.7}]}, "structure": {"cell": {"a": 7.914, "b": 13.713, "c": 7.921, "beta": 109.45}, "sites": [["Mg", "4a", 0, 0.0831, 0], ["Mg", "4a", 0.0017, 0.2495, 0.5001], ["Cd", "4a", 0.0016, 0.4161, 1.0007], ["Te", "4a", 0.3733, 0.0853, 0.122], ["Te", "4a", 0.3748, 0.2524, 0.6272], ["Te", "4a", 0.3806, 0.4166, 0.1272]], "relaxed_in": "r²SCAN+rVV10", "starting_structure": "a calculated one from the Alexandria database"}, "ground_state": {"method": "r²SCAN+rVV10", "program": "our DFT code", "energy_above_hull_meV_per_atom": 2, "magnetic_order": "none"}, "notes_on_the_results": {"notes": ["VASP then ran HSE06 on four of the defect's structures and on the perfect cell, with the atoms held. Those are the states that were stable in r²SCAN or might become so, and the hybrid hasn't tested any other charge. The valence-band top is the perfect cell's highest level, moved by r²SCAN's step from its k-point to the true top, and the gap of 2.7 eV is HSE06's by our DFT code. These values leave out spin–orbit coupling, which narrows the ground state's gap by 0.26 eV.", "As the Fermi level rises through the gap, the defect's charge goes from +2 to 0, then −1, then −2. (+2/0) lies 0.65 eV above the valence-band top and 2.06 eV below the conduction-band bottom. It takes more than one electron at once, and there the charge +1 lies at most 0.65 eV higher (which is what a free hole adds to the charge of 0), so the size of any negative U isn't known. (0/−1) lies 0.83 eV above the valence-band top and 1.88 eV below the conduction-band bottom. (−1/−2) lies 1.01 eV above the valence-band top and 1.70 eV below the conduction-band bottom.", "Counting from the valence-band top, the study from r²SCAN+rVV10's energies, in the same gap, has (+2/−1) unsettled at 0.45 eV; (−1/−2) at 1.36 eV. That study's energy at a charge of −1 isn't plain r²SCAN's, whose self-interaction tends to spread a carrier. The trapped hole's energy is taken from its orbital, as calculated in the same structure without that carrier.", "At a charge of −2, its 4 nearest Te (at first 2.83 Å away) move about 0.25 Å inwards. At a charge of −1, with one unpaired electron and 65% of the atoms' spin on one Te, its 4 nearest Te (at first 2.83 Å away) move by up to 0.2 Å outwards and 0.3 Å inwards. At a charge of 0, one Te atom nearby moves 1.2 Å towards the site, and then has 1 Te at 2.87 Å and 2 Mg at 2.90 to 2.92 Å, while one other Te atom moves 0.7 Å. At a charge of +2, one Te atom nearby moves 3.5 Å, into the empty site, and then has 3 Te at 2.94 Å.", "With self-interaction taken out, the study in r²SCAN traps a hole 1.36 eV from the valence-band top, at a charge of −1. Methods can differ by half an eV or more on such a carrier, even on one structure.", "At a charge of +2 it has in effect become Te on Cd's site beside a vacancy of Te. No barrier to that change was calculated, so a plain vacancy may persist, with other levels. Only the nearest neighbours are listed, so longer bonds may be left out.", "The charge −1 is stable by only 0.09 eV, which is within this method's error, so it may not be stable at all. HSE06 often makes so wide a gap too narrow, by a few tenths of an eV or, in the widest, by over 2 eV, so levels may lie further from one edge or both than is given, and one just inside the true gap may be missed."]}, "run_times": {"this_property": ["Our DFT code, r²SCAN single point, 2 runs (12 atoms): 36 s (3×3×3 k-mesh) and 56 s (96 k-points) on 4 vCPUs (Intel Xeon Platinum 8488C).", "Our DFT code, r²SCAN single point with band energies, 3 runs (12 atoms): from 12 s (3×3×3 k-mesh, bands at 5 k-points) to 37 s (3×3×3 k-mesh, bands at 80 k-points) on 4 vCPUs (AMD EPYC), summing to 81 s.", "Our DFT code, HSE06 single point with band energies (12 atoms, 3×3×3 k-mesh, bands at 1 k-point): 86 s on 16 vCPUs (AMD EPYC).", "Our DFT code, r²SCAN DFPT Γ-point phonons, permittivity and Born charges with their ground state (12 atoms, 36 k-points, further k-points of its own for the field's response): 77 s on 16 vCPUs (AMD EPYC).", "pydefect, finite-size charge corrections, 56 runs: 2 to 4 s each on 4 vCPUs, summing to 2.6 min.", "Its runs, timed or not, include those on the perfect crystal, and the semilocal search for the defect's structures."]}}